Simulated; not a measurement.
{"fragment": "HCO", "formula": "CHO", "covered_by": "F*, 14 in the cell, or 13.6 a nm²", "face": "Ir(111)", "about": "Part of a network of reactions for the thermal atomic layer deposition of Ir on itself. The slab was cut from the crystal at rev-vdW-DF2's lattice (a = 3.859 Å), and is 11.1 Å thick, with its lowest 67% of atoms held. In rev-vdW-DF2's tests of this slab with Cl, CO and an adatom, a finer k-mesh than the energies' moved an energy of adsorption by up to 0.02 eV (1.0%), a wider cell (where the site was the same) by 0.05 eV (2.3%), and more held layers by 0.06 eV (2.9%), where the percentages are of those energies' mean size.", "method": "Plane-wave PAW DFT in our DFT code. rev-vdW-DF2 made the structures and vibrations, from starts that learned potentials proposed, and r²SCAN+rVV10, optB88-vdW and RPBE are single points on those structures. optB88-vdW is close kin to rev-vdW-DF2, so their agreement shows little. RPBE has no dispersion, so it binds large fragments too weakly, to the slab and to each other. A star marks what is adsorbed. Energies are electronic, with no zero-point energy unless they say so. PET-MAD ran with D3 dispersion. The slab is Ir96, with its lowest 64 atoms held, in a cell of 1.03 nm² by 27.5 Å, with a dipole correction. Its k-mesh is 2×2 shifted for structures and 3×3 shifted for energies, which are extrapolated from a Gaussian smearing of 0.2 eV. Each energy had a search for lower electronic states. rev-vdW-DF2's also tested for a magnet, and the other methods have spin only where it found one. In a bond or a structure the slab's atoms are marked (s) and the layer's (l), and z is from the slab's highest atom under the layer alone. Atoms count as bonded within 1.22 times the sum of their covalent radii plus 0.1 Å, and hollows of different stacking aren't told apart. Wavenumbers are with the slab held still, so by the reduced mass the stretch of a bond to one of its atoms is too low, by up to about half where that atom is much the lighter. The layer is held still too, so the stretch of a heavy atom's bond to one of its light atoms can be several times too low. The layer's copies are spectators, and whatever the equation names is added to them. Every structure has that same count, which stay whole on the slab but are arranged anew, and its energy is taken against the layer alone, as its own search arranged it, which needn't be the lowest way. What is added can squeeze the spectators into the rest of a small cell, which can cost more than on a wide face at this coverage. Only a metal atom that is added, bare or in a complex, may bond to spectators, and not if one of its ligands is their like. Any other bond to one counts as another species, and so as another step. Whether such a layer would form, or last at a process's temperature, isn't tested here.", "the_layer_alone_in_rev-vdW-DF2": {"copies_by_their_bonds": {"F to 1 Ir": 14}}, "known_errors": ["Against 9 binding energies of H, O and small molecules on Ru, Rh and Ir, derived from measurements, the mean absolute error was 0.33 eV (29% of the mean size) in rev-vdW-DF2, 0.49 (43%) in r²SCAN+rVV10, 0.33 (29%) in optB88-vdW and 0.29 (25%) in RPBE. In rev-vdW-DF2, all of them were too strong. RPBE's error is mostly that of NH₃ and two alkanes, which it binds too weakly or not at all. In rev-vdW-DF2, 7 differences between them of over 0.2 eV (0.61 on average) were 25% off, and 100% had the right sign. So rev-vdW-DF2 missed our pass mark (0.2 eV and 25%, with differences under 50% off and 85% right in sign). Trends between faces are barely tested. No measured case had a halogen, a precursor or a large ligand, or was on Mo or a compound.", "That check is of clean faces. Among spectators only two values were checked, water's binding among O on Ru and CO's barrier to burning among O on Rh (with 0.44 of a layer, against the measured 0.5), and the mean absolute error was 0.18 eV (20% of the mean size) in rev-vdW-DF2, 0.33 (37%) in r²SCAN+rVV10, 0.18 (21%) in optB88-vdW and 0.27 (30%) in RPBE. These are too few for a pass.", "A lower arrangement may exist. A fragment that is no step's reactant has seldom had such a start.", "Of 161 random states and tops on covered faces, a search twice as long from another seed found one lower by over 0.1 eV for 29 (18%), by 1.12 eV at most, and only a higher one for 25. It found one for 1 of the 2 that had none.", "In 14 random cases with no spin in the narrower cells, VASP's r²SCAN+rVV10 gave the saddles' heights over their two ends within 0.008 eV of this program's on average (1.0% of their mean size), and 0.04 eV at worst."], "search": "The learned potential PET-MAD relaxed 72 starts, and then 32 changes to the lowest. Some were set aside, as it bonded to a spectator (29 starts); a spectator rose out of contact with the slab (3 starts); it broke up (1 start). Another learned potential relaxed the lowest again. DFT relaxed 3 of the proposed structures.", "reaction": "CH4(g) + H2O(g) → HCO* + 2.5 H2(g)", "its_energy_eV": {"covered": {"rev-vdW-DF2": 0.74, "r²SCAN+rVV10": 0.72, "optB88-vdW": 0.68, "RPBE": 1.74, "range": "1.06 eV, 109% of their mean size (0.06 eV without RPBE)", "signs": "agree"}, "clean": {"rev-vdW-DF2": 1.14, "r²SCAN+rVV10": 1.19, "optB88-vdW": 1.09, "RPBE": 1.79}}, "rise_from_the_clean_face_eV": {"rev-vdW-DF2": -0.4, "r²SCAN+rVV10": -0.46, "optB88-vdW": -0.41, "RPBE": -0.05, "range": "0.41 eV, 124% of their mean size (0.06 eV without RPBE)", "signs": "agree"}, "in_rev-vdW-DF2": {"bonded": "C to 1 Ir; O to 1 Ir", "bonded_on_the_clean_face": "C to 1 Ir; O to 1 Ir", "bonds_to_the_slab_Å": {"C1–Ir(s)": [2.0], "O3–Ir(s)": [2.11]}, "own_bonds_Å": {"C1–H2": 1.11, "C1–O3": 1.25}, "bader_charge_e": 0.03, "bader_charges_e": {"C1": 0.77, "H2": 0.19, "O3": -0.94}, "work_function_eV": {"the_layer_alone": 8.56, "with_it": 8.12}, "wavenumbers_cm-1": "224 246 333 400 600 800 1152 1418 2942", "to_the_nearest_spectators_Å": ["C1–F(l) 2.52", "C1–F(l) 2.52", "O3–F(l) 3.07"], "structure_Å": "C1 0.00 0.00 1.91; H2 -0.32 0.54 2.83; O3 0.62 -1.08 2.00; Ir(s) -0.38 0.66 0.07; Ir(s) 0.94 -1.63 0.00; F(l) 2.40 0.78 1.88; F(l) -1.88 -1.69 1.88; F(l) 3.64 -1.64 1.89"}, "run_times": ["a search for a fragment's layers with the learned potential PET-MAD (118 atoms): 2,085 s on 16 vCPUs (AMD EPYC).", "anneals by molecular dynamics, and relaxations with a learned potential, and not DFT (110 atoms): 94 s on one shared H100.", "relaxations with a learned potential, and not DFT, 2 runs (110 to 113 atoms): 1 to 2 s each on one shared H100.", "rev-vdW-DF2 relaxation of a slab in our DFT code, 7 runs (110 to 113 atoms): 66 to 631 s each on 16 vCPUs (AMD EPYC, Intel Xeon).", "rev-vdW-DF2 single point on a slab in our DFT code, with a search for lower electronic states, 3 runs (110 to 113 atoms): 64 to 637 s each on 16 vCPUs (AMD EPYC).", "a search for a fragment's poses with the learned potential PET-MAD (99 atoms): 181 s on 16 vCPUs (AMD EPYC).", "a search for a fragment's poses among spectators with the learned potential PET-MAD (113 atoms): 643 s on 16 vCPUs (AMD EPYC).", "r²SCAN+rVV10 single point on a slab in our DFT code, with a search for lower electronic states, 2 runs (110 to 113 atoms): 309 to 463 s each on 16 vCPUs (AMD EPYC).", "optB88-vdW single point on a slab in our DFT code, with a search for lower electronic states, 2 runs (110 to 113 atoms): 61 to 121 s each on 16 vCPUs (AMD EPYC).", "RPBE single point on a slab in our DFT code, with a search for lower electronic states, 2 runs (110 to 113 atoms): 54 to 110 s each on 16 vCPUs (AMD EPYC, Intel Xeon).", "rev-vdW-DF2 force constants of an adsorbate by finite differences in our DFT code (113 atoms): 660 s on 16 vCPUs (AMD EPYC)."]}